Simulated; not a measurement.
{"formula": "Mg2ZrIn3", "space_group": "Cmmm", "property": "Bader charges", "method": {"name": "r²SCAN, with Bader's analysis of the density", "program": "our DFT code", "known_error": "In our tests on over 100 crystals, our DFT code's and VASP's mean charges of an element differed by 0.01 e in the median, and by about 0.3 e at most, in perchlorates, where our DFT code's match a calculation with all the electrons."}, "notes": ["Sites are numbered by element in the order of the structure's list, and are given only where an element's atoms differ by 0.05 e or more.", "A Bader charge is not an oxidation state: in a salt it's usually smaller, and in an alloy it also counts how the atoms share the space.", "Our own script averages the atoms' charges, and gives any maximum of the density on a bond between two like atoms of a non-metal or metalloid to those atoms.", "Electrons between the atoms, as in an electride, count as an atom's unless the density has a maximum there."], "structure": {"cell": {"a": 4.442, "b": 13.585, "c": 4.317}, "sites": [["Mg", "4i", 0, 0.3324, 0], ["Zr", "2a", 0, 0, 0], ["In", "2c", 0.5, 0, 0.5], ["In", "4j", 0, 0.1673, 0.5]], "relaxed_in": "r²SCAN", "starting_structure": "a calculated one from the Alexandria database"}, "values": {"mean_charges_e": {"Mg": 1.48, "Zr": 0.77, "In": -1.24}, "charges_of_unlike_sites_e": {"In1": -1.04, "In2": -1.34}, "mean_basin_volumes_Å3": {"Mg": 7.2, "Zr": 20.6, "In": 31.8}}, "ground_state": {"method": "r²SCAN", "program": "our DFT code", "energy_above_hull_meV_per_atom": 7, "magnetic_order": "none"}, "run_times": {"this_property": ["Our DFT code, r²SCAN single point with Bader charges (6 atoms, 672 k-points): 27 s on 4 vCPUs (AMD EPYC)."]}}